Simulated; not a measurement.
{"formula": "CaIr2GaGe", "space_group": "P4/nmm", "property": "optical response and colour of a metal", "method": {"name": "r²SCAN", "program": "dft", "known_error": "In our tests on 21 metals, its reflectance near 633 nm missed the measured one by 4 percentage points in the median, but by 19 to 28 in copper, TiN and AuAl₂, and in an earlier test by 38 in VN."}, "notes": ["The spectrum is that of independent particles, without local fields or spin–orbit coupling. The free electrons' damping isn't calculated, but taken as 0.1 eV. The transitions between bands are smeared by 0.1 eV, and their lifetimes, which would smooth peaks and dips, are left out.", "A reflectance is a flat surface's at normal incidence, and the colour is that of its mirror reflection in daylight. They and ε are means over polarisations. The film is free-standing and has that mean ε, and the sunlight is AM1.5G. The sphere is far smaller than the wavelength, and a value for a range is a mean over photon energy.", "The lowest plasmon is taken as the first energy at which ε₁ rises through zero with an ε₂ under 2, or under 5 if that zero is sharp. The strongest peak of energy loss can lie far higher. Over 8 eV ε₁ often grazes zero, so the plasmon can be many eV wide, and another zero could have counted. Its energy hasn't been tested against measurement."], "values": {"unscreened_plasma_energy_of_free_electrons_eV": 4.16, "least_unscreened_plasma_energy_over_polarisations_eV": 3.67, "polarisation_of_plasmon_and_onset": "across c", "lowest_plasmon_eV": 14.77, "interband_onset_eV": null, "reflectance_percent": {"450 nm": 52, "550 nm": 54, "633 nm": 55, "650 nm": 54}, "permittivity_at_633_nm": {"ε1": 0.03, "ε2": 20}, "interband_ε2": {"0.5 eV": 45, "0.75 eV": 50, "1 eV": 35, "1.25 eV": 25, "1.5 eV": 23, "2 eV": 20, "3 eV": 12, "5 eV": 5.3}, "colour_CIELAB": {"L*": 78, "a*": 1, "b*": 2, "C*": 3}, "sunlight_absorbed_by_an_opaque_piece_percent": 42, "daylight_through_a_10_nm_film_percent": 25, "width_of_hyperbolic_range_eV": 0.0, "absorption_of_a_small_sphere_in_water_um2_per_um3": {"400 to 700 nm": 18, "700 to 1350 nm": 5.1}, "mean_interband_ε2_from_800_to_2500_nm": 36}, "structure": {"origin_choice": 2, "cell": {"a": 4.162, "c": 10.345}, "sites": [["Ca", "2c", 0.25, 0.25, 0.2482], ["Ir", "2a", 0.75, 0.25, 0], ["Ir", "2c", 0.25, 0.25, 0.6369], ["Ga", "2b", 0.75, 0.25, 0.5], ["Ge", "2c", 0.25, 0.25, 0.8724]], "relaxed_in": "r²SCAN", "starting_structure": "a calculated one from the Open Quantum Materials Database"}, "ground_state": {"method": "r²SCAN", "program": "dft", "energy_above_hull_meV_per_atom": 0, "magnetic_order": "none"}, "notes_on_the_results": {"notes": ["The free electrons' plasma energy is 4.16 eV (4.4 across c and 3.7 along c). The plasmon is given for light polarised across c, where the crystal conducts best. That polarisation's ε₁ first rises through zero at 1.01 eV, but with an ε₂ of 22 that is too damped to count as a plasmon. The lowest zero that is sharp, or has little loss, is the plasmon at 14.77 eV.", "Up to 8 eV, the mean ε₂ of the transitions between bands has local peaks of 51 at 0.7 eV and 6.2 at 7.4 eV. For light polarised across c, the ε₂ of the transitions between bands is already over 1 at 0.3 eV, the lowest energy that is looked at, so no onset is given. A clear window, in which it stays under 1 just above the plasmon, is looked for only where the plasmon lies under 5 eV.", "At 633 nm, by axis, ε is 2.6 + 22i across c and −5.1 + 15i along c. Depending on the polarisation, it reflects 54% across c and 57% along c, a contrast of 3 points.", "The absorption of a small sphere of it in water has no strong, clear peak between 0.5 and 5 eV, but rises to 68 μm² per μm³ by 5 eV. The sphere's plasmon needs ε₁ near −3.5 and a small ε₂.", "From 1.01 eV to 2.07 eV, ε₁ is negative for one polarisation and positive for another, and that is the widest of several such stretches. But to count as hyperbolic it has to be larger in size than ε₂ in both, and no such range is 0.05 eV wide. Within that stretch it comes nearest at 1.36 eV, where ε is 6.3 + 24i across c and −22 + 27i along c."]}, "run_times": {"this_property": ["r²SCAN single point with independent-particle optics (10 atoms, 384 k-points, 192-point k-mesh for the optics, 159 bands, k·p interpolation between the k-points): 1.7 min on 4 vCPUs (AMD EPYC)."]}}